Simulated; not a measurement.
{"formula": "SmFeO3", "space_group": "Pnma", "property": "relaxed structure and formation energy", "method": {"name": "r²SCAN+U (U = 2.5 eV on Fe)", "program": "our DFT code", "known_error": "On oxides and halides with a U in our tests, it missed measured formation enthalpies by 0.03 eV per atom and volumes by 1% on average. Its competing phases and elements may have used any of our builds. Put on one zero, their energies agreed within 0.13 meV per atom in nine of ten, but about one magnetic run in fifty ended in another state."}, "notes": ["A learned potential took the relaxation's first steps, and DFT finished it. No distortion of lower symmetry was looked for, except any that an order of spins or orbitals brings, so the crystal may be unstable against one.", "The hull is built from a list of measured and predicted phases of these elements, in the same method. Most of those were relaxed by a learned potential and then loosely by DFT, which in a few left the potential's cell as it was.", "The energies of the metals with a U, and of O₂, F₂ and Cl₂, each have a shift that is fitted to measured formation enthalpies.", "A label such as O1 counts that element's sites, in the structure's order.", "The formation energy is relative to rhombohedral Sm, Fe's fitted energy and O₂'s fitted energy.", "Sm is calculated as trivalent, with its 4f electrons held in the core, so their moment and levels are left out. Its PAW file is pslibrary's, regenerated with an added f projector that was set by agreement with VASP.", "Holding 4f in the core leaves false steps in formation energy from one lanthanide to the next. In our tests against measurement, and relative to La₂O₃, the sesquioxides in plain r²SCAN are bound too weakly by 0.4 eV for each Pr, 0.25 for Nd and 0.1 for Sm, and too strongly by up to 0.1 for Tb to Er and 0.2 for Tm. Gd's and Lu's, with 4f in the valence, are 0.15 and 0.2 too weak on that scale. The steps are smaller in alloys. The energy above the hull mostly cancels these steps. A frozen 4f shell overstates the lanthanides' contraction. In our r²SCAN tests against measured cells, insulators' volumes were typically 2% too large with Pr or Nd and 1 to 2% too small with Dy to Tm, against 0.5% too large with Y, La or Lu. Sm's empty 4f level may really lie below the conduction band, and narrow the gap.", "In our tests on oxides, the gap in r²SCAN with a U missed measured ones by 0.5 eV on average, and was about as often too wide as too narrow.", "r²SCAN+U can choose the wrong magnetic order, or give one to a crystal that really has none."], "values": {"formation_energy_eV_per_atom": -2.843, "energy_above_hull_meV_per_atom": 0, "band_gap_eV": 2.67, "gap_is_direct": true, "least_direct_gap_eV": 2.67, "density_g_per_cm3": 7.22, "volume_Å3_per_atom": 11.69, "magnetic_order_without_4f_moments": "antiferromagnetic", "kind_of_order_is_decided_in_this_method": true, "net_moment_without_4f_moments_μB_per_formula_unit": 0.0, "dimensions_of_bonding": 3, "is_polar": false, "nearest_neighbours_Å": {"Fe–O": 2.01, "Sm–O": 2.31}, "neighbours": {"Sm": "8 O at 2.31 to 2.71 Å [1 more O at 3.17 Å]", "Fe": "6 O (4 at 2.01 and 2 at 2.03 Å) [FeO₆ octahedron]", "O1": "2 Fe at 2.01 Å (148° apart) and 2 Sm at 2.31 and 2.38 Å", "O2": "2 Fe at 2.01 and 2.03 Å (148° apart) and 3 Sm (1 at 2.35, 1 at 2.55 and 1 at 2.71 Å)"}, "shortest_distances_of_other_pairs_Å": {"Sm–Fe": 3.13, "Sm–Sm": 3.78, "Fe–Fe": 3.86}, "lowest_mixture_of_other_formulas": [{"formula": "Sm3Fe5O12", "space_group": "Ia-3d", "share_of_atoms": 0.667, "formation_energy_eV_per_atom": -2.562, "structure_is_from": "the Materials Project"}, {"formula": "Sm3FeO6", "space_group": "Cmc2_1", "share_of_atoms": 0.333, "formation_energy_eV_per_atom": -3.322, "structure_is_from": "the Materials Project"}], "energy_above_that_mixture_meV_per_atom": -27}, "measured": ["Measured at an unlisted temperature: a = 5.592 Å, b = 7.706 Å and c = 5.398 Å (Sangaletti et al., Journal of the European Ceramic Society 21, 719, 2001; COD 1526441). The relaxed volume is 0.5% larger. In the measured cell, the relaxed fractional coordinates put every atom within 0.06 Å of its measured place.", "The measured magnetic order of its Fe atoms is antiferromagnetic, in a G-type pattern, at 300 K, by neutron diffraction, on a single crystal (Kuo et al., arXiv:1412.3029, 2014).", "The measured Néel temperature of its Fe atoms is about 675 K, from the magnetic susceptibility, on a single crystal (Kuo et al., arXiv:1412.3029, 2014).", "The measured direction of the moments of its Fe atoms is along the 7.7 Å axis, at 300 K, by neutron diffraction, on a single crystal (Kuo et al., arXiv:1412.3029, 2014).", "The measured bulk modulus is 183 GPa, by x-ray diffraction under pressure, on a powder (Vilarinho et al., arXiv:1901.06119, 2019).", "The measured slope of the bulk modulus with pressure is 4, by x-ray diffraction under pressure, on a powder (Vilarinho et al., arXiv:1901.06119, 2019).", "A real order can be non-collinear, or repeat over a longer distance than any of the few arrangements that are calculated.", "Measured: density 7.26 g/cm³ (orthorhombic).", "Measured: density 7.239 g/cm³ (single crystal, X-ray density, X-ray diffraction).", "Measured: formation enthalpy -1355 kJ/mol (298.15 K, solid-state electrochemical cells and DSC).", "Measured: formation enthalpy -1367 kJ/mol (compiled experimental thermochemistry).", "Measured: optical gap 2.06 eV.", "Measured: volume 11.64 Å³/atom (296 K, diffraction).", "Measured: volume 11.63 Å³/atom (diffraction)."], "structure": {"cell": {"a": 5.626, "b": 7.716, "c": 5.384}, "sites": [["Sm", "4c", 0.061, 0.25, 0.5157], ["Fe", "4a", 0, 0, 0], ["O", "4c", 0.4697, 0.25, 0.4024], ["O", "8d", 0.2012, 0.5512, 0.3]], "relaxed_in": "r²SCAN+U (U = 2.5 eV on Fe)", "before_relaxation": {"source": "a measured one from the Crystallography Open Database", "space_group": "Pnma", "cell": {"a": 5.592, "b": 7.706, "c": 5.398}, "sites": [["Sm", "4c", 0.0555, 0.25, 0.5147], ["Fe", "4a", 0, 0, 0], ["O", "4c", 0.474, 0.25, 0.408], ["O", "8d", 0.199, 0.545, 0.303]]}}, "notes_on_the_results": {"notes": ["Through its 8 O, Sm shares faces with 2 Fe, edges with 4 Sm and 4 Fe, and corners with 6 Sm and 2 Fe. Through its 6 O, Fe shares faces with 2 Sm, edges with 4 Sm, and corners with 2 Sm and 6 Fe (Fe–O–Fe 148°).", "Learned potentials relaxed some other structures of this formula and put them higher, and DFT didn't calculate them, so one may still be lower. Of those with another symmetry than this one, the nearest is in space group R-3c, and is estimated to lie about 40 meV per atom higher.", "The relaxed crystal is itself among the listed phases, one from the Materials Project, and the Materials Project or the COD lists a sample in its space group.", "Occupations of the d shells' natural orbitals, out of 1 for each spin, with U = 2.5 eV on Fe: Fe, majority 1.00 × 3, 0.99 × 2 and minority 0.28, 0.27, 0.10, 0.09 × 2.", "The band gap is direct, at the zone-boundary point k = (0, 0.5, 0.5). Here k is in the reciprocal axes of the conventional cell."]}, "run_times": {"relaxation_and_ground_state": ["Our DFT code, r²SCAN+U single point, 18 runs: from 9 s (20 atoms, 36 k-points, light settings) to 49 s (40 atoms, 18 k-points, spin-polarised, light settings) on 4 vCPUs (AMD EPYC), summing to 6.5 min.", "Our DFT code, r²SCAN+U single point, 13 runs (spin-polarised): from 9 s (20 atoms, 36 k-points, light settings) to 25 s (40 atoms, 24 k-points, light settings) on 16 vCPUs (AMD EPYC), summing to 3.9 min.", "Our DFT code, r²SCAN+U relaxation, 3 runs (20 atoms, spin-polarised): from 12 s (36 k-points, 5 steps) to 56 s (180 k-points, 11 steps) on 16 vCPUs (AMD EPYC), summing to 82 s.", "Our DFT code, r²SCAN+U search for the lowest filling of the orbitals (20 atoms, 18 k-points, spin-polarised, light settings): 44 s on 4 vCPUs (AMD EPYC).", "Our DFT code, r²SCAN+U single point with band energies, 2 runs (20 atoms, 180 k-points, spin-polarised): 19 s (bands at 20 k-points) and 30 s (bands at 102 k-points) on 16 vCPUs (AMD EPYC).", "Together these used 2.1 vCPU-hours."]}}